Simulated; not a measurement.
{"formula": "Y3Ga5O12", "space_group": "Ia-3d", "property": "sound speeds, the Debye temperature, and rough estimates of the thermal conductivity", "method": {"name": "Christoffel's equation for sound, starting from the crystal as relaxed in LDA", "program": "dft", "run_in": "LDA", "by_quantity": ["Debye temperature, longitudinal speed of sound, transverse speed of sound: LDA, from the elastic constants"], "in_general": "The elastic constants, from strained cells in the ground state's own method, give the speeds and the Debye temperature. Cahill's model gives the conductivity of a glass, and Slack's formula a rough one for the crystal, with no scattering calculated and the anharmonicity guessed from Poisson's ratio. In our test on 51 measured crystals, with r²SCAN's elastic constants, Slack's was typically off by a factor of 2.6, either way. The ground state's own program gives the stresses. Our own scripts fit the elastic constants to them, and apply the published formulas."}, "values": {"longitudinal_sound_speed_of_a_polycrystal_in_km/s": 7.12, "shear_sound_speed_of_a_polycrystal_in_km/s": 3.86, "Debye_mean_of_the_sound_speeds_in_km/s": 4.31, "highest_sound_speed_in_any_direction_in_km/s": 7.17, "lowest_sound_speed_in_any_direction_in_km/s": 3.76, "acoustic_impedance_of_a_polycrystal_in_MRayl": 42.7, "Debye_temperature_from_the_elastic_constants_in_K": 574, "least_lattice_thermal_conductivity_at_300_K_by_Cahill's_model_in_W/(m_K)": 1.31, "lattice_thermal_conductivity_at_300_K_by_Slack's_formula_in_W/(m_K)": 3.2}, "structure": {"cell": {"a": 12.136}, "sites": [["Y", "24c", 0.125, 0, 0.25], ["Ga", "16a", 0, 0, 0], ["Ga", "24d", 0.375, 0, 0.25], ["O", "96h", 0.0273, 0.0565, 0.6499]], "relaxed_in": "LDA", "starting_structure": "a measured one from the Crystallography Open Database"}, "notes_on_the_results": {"notes": ["Sound, from the elastic constants by the DFT code's LDA: in a polycrystal 7.12 km/s lengthwise and 3.86 in shear, from a bulk modulus of 185 GPa, a shear modulus of 89.6 GPa and a density of 6.00 g/cm³. Its acoustic impedance is 42.7 MRayl.", "The three waves' speeds in km/s are 7.05, 3.93 and 3.93 along a. Over all directions they range from 3.76 to 7.17.", "Debye temperature: 574 K, from a mean speed of 4.31 km/s, which is over the single crystal's directions and weights the slowest waves most.", "Cahill's model gives 1.31 W/(m K) at 300 K for the conductivity that its lattice would have as a glass, which is roughly the least that it could have.", "Slack's formula gives 3.2 W/(m K) at 300 K, for 80 atoms in the primitive cell and a Grüneisen parameter of 1.72, which is only guessed from Poisson's ratio, 0.29. No scattering of phonons was calculated."]}, "run_times": {"this_calculation": ["LDA relaxation in a fixed cell for the elastic constants, 2 runs (80 atoms, 3×3×3 k-mesh, 6 steps): 2.7 to 2.9 min each on 16 vCPUs (Intel Xeon)."]}}